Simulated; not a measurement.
{"formula": "Zn13In", "space_group": "Fm-3c", "property": "electric field gradients and quadrupole couplings", "method": {"name": "r²SCAN", "program": "dft", "known_error": "In our tests on 74 crystals, 83 quadrupole couplings of various elements lay typically 10% from the measured ones, and within 25% four times in five, though small ones can be far off."}, "notes": ["The gradients are for atoms at rest. Vzz is the tensor's principal value of largest size. A coupling is the size of eQVzz/h, for the isotope's tabulated quadrupole moment Q (Stone, IAEA, INDC(NDS)-0833, 2021). A site's number counts its element's sites in the structure's order.", "Spin–orbit coupling is left out, which can move the gradients at and beside In. In our tests it moved some heavy elements' by next to nothing, and Bi's in Bi₂Se₃ by over half."], "structure": {"cell": {"a": 12.114}, "sites": [["Zn", "8b", 0, 0, 0], ["Zn", "96i", 0, 0.1192, 0.1804], ["In", "8a", 0.25, 0.25, 0.25]], "relaxed_in": "r²SCAN", "starting_structure": "a calculated one from the Alexandria database"}, "values": {"sites": {"Zn1": {"Vzz_1e21_V_per_m2": 0.0}, "Zn2": {"Vzz_1e21_V_per_m2": -3.34, "asymmetry": 0.34, "Vzz_axis": "at 35° to its shortest bond (to Zn)", "isotope": "67Zn", "quadrupole_coupling_size_MHz": 9.85, "highest_NQR_line_MHz": 2.89}, "In": {"Vzz_1e21_V_per_m2": 0.0}}}, "ground_state": {"method": "r²SCAN", "program": "dft", "energy_above_hull_meV_per_atom": 6, "magnetic_order": "none"}, "run_times": {"this_property": ["r²SCAN single point with electric field gradients (28 atoms, 6×6×6 k-mesh): 20 s on 16 vCPUs (Intel Xeon).", "r²SCAN single point with electric field gradients (28 atoms, 5×5×5 k-mesh): 33 s on 4 vCPUs (Intel Xeon).", "Together these used 7.5 vCPU-minutes."]}}